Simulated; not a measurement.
{"formula": "Ba2Pd3Ga", "space_group": "Cmcm", "property": "optical response and colour of a metal", "method": {"name": "r²SCAN", "program": "dft", "known_error": "In our tests on 21 metals, its reflectance near 633 nm missed the measured one by 4 percentage points in the median, but by 19 to 28 in copper, TiN and AuAl₂, and in an earlier test by 38 in VN."}, "notes": ["The spectrum is that of independent particles, without local fields or spin–orbit coupling. The free electrons' damping isn't calculated, but taken as 0.1 eV. The transitions between bands are smeared by 0.1 eV, and their lifetimes, which would smooth peaks and dips, are left out.", "A reflectance is a flat surface's at normal incidence, and the colour is that of its mirror reflection in daylight. They and ε are means over polarisations. The film is free-standing and has that mean ε, and the sunlight is AM1.5G. The sphere is far smaller than the wavelength, and a value for a range is a mean over photon energy.", "The lowest plasmon is taken as the first energy at which ε₁ rises through zero with an ε₂ under 2, or under 5 if that zero is sharp. The strongest peak of energy loss can lie far higher. Over 8 eV ε₁ often grazes zero, so the plasmon can be many eV wide, and another zero could have counted. Its energy hasn't been tested against measurement."], "structure": {"cell": {"a": 13.146, "b": 8.936, "c": 5.368}, "sites": [["Ba", "8g", 0.1496, 0.1832, 0.25], ["Pd", "4c", 0, 0.913, 0.25], ["Pd", "8e", 0.365, 0, 0], ["Ga", "4c", 0, 0.6354, 0.25]], "relaxed_in": "r²SCAN", "starting_structure": "a calculated one from the Alexandria database"}, "values": {"unscreened_plasma_energy_of_free_electrons_eV": 2.77, "least_unscreened_plasma_energy_over_polarisations_eV": 1.22, "polarisation_of_plasmon_and_onset": "along b", "lowest_plasmon_eV": 8.87, "interband_onset_eV": null, "reflectance_percent": {"450 nm": 43, "550 nm": 50, "633 nm": 47, "650 nm": 48}, "permittivity_at_633_nm": {"ε1": 2.3, "ε2": 15}, "interband_ε2": {"0.5 eV": 21, "0.75 eV": 22, "1 eV": 22, "1.25 eV": 20, "1.5 eV": 15, "2 eV": 15, "3 eV": 11, "5 eV": 5.5}, "colour_CIELAB": {"L*": 75, "a*": -2, "b*": 6, "C*": 6}, "sunlight_absorbed_by_an_opaque_piece_percent": 50, "daylight_through_a_10_nm_film_percent": 31, "width_of_hyperbolic_range_eV": 0.21, "absorption_of_a_small_sphere_in_water_um2_per_um3": {"400 to 700 nm": 20, "700 to 1350 nm": 6.4}, "mean_interband_ε2_from_800_to_2500_nm": 20}, "ground_state": {"method": "r²SCAN", "program": "dft", "energy_above_hull_meV_per_atom": 83, "magnetic_order": "none"}, "notes_on_the_results": {"notes": ["The free electrons' plasma energy is 2.77 eV (1.2 along a, 3.7 along b and 2.8 along c). The plasmon is given for light polarised along b, where the crystal conducts best. That polarisation's ε₁ first rises through zero at 0.71 eV, but with an ε₂ of 27 that is too damped to count as a plasmon. The lowest zero that is sharp, or has little loss, is the plasmon at 8.87 eV.", "Up to 8 eV, the mean ε₂ of the transitions between bands has a local peak of 24 at 0.9 eV. For light polarised along b, the ε₂ of the transitions between bands is already over 1 at 0.3 eV, the lowest energy that is looked at, so no onset is given. A clear window, in which it stays under 1 just above the plasmon, is looked for only where the plasmon lies under 5 eV.", "At 633 nm, by axis, ε is 12 + 22i along a, 1.9 + 7.1i along b and −6.7 + 17i along c. Depending on the polarisation, it reflects 50% along a, 32% along b and 60% along c, a contrast of 28 points.", "The absorption of a small sphere of it in water has no strong, clear peak between 0.5 and 5 eV, but rises to 88 μm² per μm³ by 5 eV. The sphere's plasmon needs ε₁ near −3.5 and a small ε₂.", "From 0.3 eV, the lowest energy that is looked at, to 0.51 eV the crystal is hyperbolic: ε₁ is negative for one polarisation and positive for another, and in both larger in size than ε₂. The loss matters least at 0.34 eV, where ε is 25 + 20i along a, −83 + 59i along b and −44 + 57i along c. Its upper end is set by the positive ε₁, and just beyond it ε is 23 + 23i along a."]}, "run_times": {"this_property": ["r²SCAN single point with independent-particle optics (12 atoms, 200 k-points, 100-point k-mesh for the optics, 225 bands, k·p interpolation between the k-points): 4.7 min on 4 vCPUs (Intel Xeon)."]}}